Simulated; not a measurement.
{"material": "amorphous Si₆₈Sc₂₆Ta₆ oxynitride with 27% N", "family": "silicate, aluminate and oxynitride glasses", "design": {"Al": 0, "Mg": 0, "Sr": 0, "La": 0, "Y": 0, "Sc": 26, "Ta": 6, "Ti": 0, "nitrogen": 27}, "nominal_atomic_percent": {"Si": 25.43, "Sc": 9.72, "Ta": 2.24, "O": 45.7, "N": 16.9}, "method": "A learned potential (a NEP fitted to r²SCAN) cooled 15 melts of about 401 atoms from 4007 K at 7 K/ps in LAMMPS. Its dynamics became unstable in 1 more. Anions were kept from pairing in the melts, and any percentage of N in the name is of the anions. The densities and neighbours are the potential's, at 300 K, over the 15 that stayed amorphous. The mean coordination counts the anions around a cation, which lie within 2.75 Å of Sc, 2.1 Å of Si and 2.6 Å of Ta, or 0.1 Å more for nitrogen. The neighbours are counted in the same way. The rest are means over small cells, which the potential quenched faster. r²SCAN in the DFT code relaxed the atoms without spin, in a cell whose volume the potential had set, and HSE06 was run on the result. A gap lies between a cell's highest filled and lowest empty levels at Γ, so tail and defect states count. The formation energy is from the elements' crystals and O₂ and N₂ molecules, with no correction. The quench is many orders of magnitude faster than any real melt's, and the glass has no hydrogen or pores, so a deposited film may be denser or lighter. This composition may crystallise, unmix or lose nitrogen when it is really melted.", "check_against_measurements": {"summary": "This method's density was compared with 56 measurements on bulk silicate, aluminate and oxynitride glasses, of which 23 were new after the potential's last refit. It was 4% low on average and 11% low at worst, in the only glass with Ta, and a change between two glasses was off by 3.7% (root mean square). Only one glass had Ti, and every one with nitrogen also had Mg, Sr, Sc, Y or La. The number density is the same quantity over the known mean mass, so it has the same errors. No deposited film was compared, and nor was any gap, formation energy or coordination number.", "properties": {"density": {"bar": "met", "least_change_taken_as_resolved": "8%"}, "number density": {"bar": "met", "least_change_taken_as_resolved": "8%"}}}, "density_g_per_cm3": {"mean": 3.246, "standard_error": 0.014}, "atoms_per_nm3": {"mean": 77.426, "standard_error": 0.328}, "mean_coordination": {"mean": 4.501, "standard_error": 0.01}, "formation_energy_ev_per_atom": {"mean": -2.531, "standard_error": 0.008}, "r2scan_gap_ev": {"mean": 3.185, "standard_error": 0.119}, "hse06_gap_ev": {"mean": 4.234, "standard_error": 0.142}, "each_glass_density_g_per_cm3": [3.158, 3.221, 3.209, 3.296, 3.236, 3.229, 3.266, 3.299, 3.274, 3.263, 3.182, 3.315, 3.17, 3.339, 3.24], "neighbours": {"Sc": {"O": {"number": 4.335, "distance_angstrom": 2.174}, "N": {"number": 1.282, "distance_angstrom": 2.255}}, "Si": {"O": {"number": 2.562, "distance_angstrom": 1.644}, "N": {"number": 1.443, "distance_angstrom": 1.721}}, "Ta": {"O": {"number": 3.2, "distance_angstrom": 2.014}, "N": {"number": 2.096, "distance_angstrom": 2.029}}}, "small_cells": {"asked": 6, "relaxed": 6, "with_hse06": 6, "whose_relaxation_ended_early": 0, "with_crystalline_order": 0}, "run_times": ["a learned potential's quench at 7 K/ps in LAMMPS, 4 melts to a run, 4 runs (401 atoms): 5,306 to 5,923 s each on 4 vCPUs (AMD EPYC).", "a learned potential's quench of 6 small cells in LAMMPS (83 atoms): 332 s on 4 vCPUs (AMD EPYC).", "r²SCAN relaxation, 6 runs (77 to 83 atoms): 21 to 69 s each on 16 vCPUs (AMD EPYC, Intel Xeon).", "r²SCAN single point, 6 runs (77 to 83 atoms): 9 to 10 s each on 16 vCPUs (AMD EPYC, Intel Xeon).", "HSE06 single point, 6 runs (77 to 83 atoms): 12 to 27 s each on 16 vCPUs (AMD EPYC, Intel Xeon)."]}